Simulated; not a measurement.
{"formula": "Sc4NiBi2", "space_group": "I4/mcm", "property": "orbital make-up of the electronic states", "method": {"name": "r²SCAN, with Löwdin's projections of the states", "program": "our DFT code", "known_error": "In our tests on 61 crystals, our DFT code and VASP agreed within 0.05 eV on a centre and 1 point on a share nine times in ten, but another choice of orbitals often changes a share by 10 to 60% of itself, and typically moves a centre by 0.1 eV, or by 0.3 for an early metal's d and 0.7 for a metal's p."}, "notes": ["Our DFT code projects the states on free atoms' orbitals, made orthogonal by Löwdin's method, and our own script averages over energy, so counts and shares are approximate.", "A shell's centre is the mean energy of the middle 80% of its filled states, over all its element's atoms, and its marks are the means around their 10% and 90% points. Its count includes its share of the bonds, so a formally empty shell has one too.", "Energies are from the Fermi level, and states are counted down to −12 eV, or −17 for Sc 3d, Bi 6s and Bi 6p. A shell may have gaps between its marks, so its centre is a mean and needn't be a level. Weight in a distant band can pull a mark far out, and the centre too.", "Densities of states are of both spins, and are converged to about 5%, except beside narrow peaks and in dips. Those at the Fermi level are averaged over about 0.1 eV, so beside a steep edge they take in its tail.", "The rest of the states lies in shells that aren't named, such as most elements' outer s, or in no orbital, as between the atoms. Most metals' empty p shells aren't projected on, so their neighbours' counts and shares take in part of that weight.", "The d shell of Sc is wide enough to take in part of the neighbours' states, so its weight in the filled states and at the Fermi level can be too high.", "These states are calculated without spin–orbit coupling, which would split Bi 6p."], "caution": "Some of these results are doubtful; see the notes after them.", "values": {"filled_shells": {"Sc 3d": {"electrons_per_atom": 1.8, "centre_eV": -1.6, "lower_mark_eV": -4.0, "upper_mark_eV": -0.2}, "Ni 3d": {"electrons_per_atom": 8.7, "centre_eV": -2.37, "lower_mark_eV": -3.0, "upper_mark_eV": -1.8}, "Bi 6s": {"electrons_per_atom": 1.7, "centre_eV": -10.88, "lower_mark_eV": -11.3, "upper_mark_eV": -8.6}, "Bi 6p": {"electrons_per_atom": 4.0, "centre_eV": -2.42, "lower_mark_eV": -4.0, "upper_mark_eV": -0.7}}, "states_at_the_fermi_level_per_eV_per_atom": 0.18, "mean_states_per_eV_per_atom_in_ranges_from_the_fermi_level": {"−1.5 to 0 eV": 0.69, "−0.3 to 0 eV": 0.76, "0 to 0.3 eV": 0.15, "0 to 1.5 eV": 0.99}, "shares_at_the_fermi_level_percent": {"Sc 3d": 81, "Bi 6p": 2, "Ni 3d": 2, "the rest": 15}, "states_at_the_fermi_level_per_eV_per_atom_of_its_element": {"Sc 3d": 0.25, "Ni 3d": 0.019, "Bi 6s": 0.001, "Bi 6p": 0.014}}, "structure": {"cell": {"a": 11.048, "c": 5.412}, "sites": [["Sc", "16k", 0.0795, 0.1954, 0], ["Ni", "4a", 0, 0, 0.25], ["Bi", "8h", 0.1435, 0.6435, 0]], "relaxed_in": "r²SCAN", "starting_structure": "a calculated one, made by putting other elements into a structure from the Materials Project or the Crystallography Open Database and relaxing it with the learned potential PET-OMat"}, "ground_state": {"method": "r²SCAN", "program": "our DFT code", "energy_above_hull_meV_per_atom": 18, "magnetic_order": "none"}, "notes_on_the_results": {"notes": ["Averaged over about 0.1 eV, the curve that gives the ranges' means has 0.368 at its own Fermi level, so the figures at the Fermi level depend much on how the states are smeared and sampled.", "Within 1.5 eV of the Fermi level the density of states, per eV and atom and averaged over about 0.1 eV, is highest (1.83) at +0.90 eV. It stays above half of that from +0.68 to +1.33 eV. Within 1.5 eV of the Fermi level it is lowest (0.14) at +0.10 eV.", "The remaining notes are on the crystal's structure and ground state.", "The ground state's bands, in r²SCAN, touch or overlap only slightly, and that functional can close a real gap."]}, "run_times": {"this_property": ["Our DFT code, r²SCAN single point with density of states (14 atoms, 7×7×7 k-mesh, 14×14×14 k-mesh for the density of states): 56 s on 16 vCPUs (AMD EPYC)."]}}